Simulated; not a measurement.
{"formula": "Ca3NiIn3Ge2", "space_group": "P-62m", "property": "optical response and colour of a metal", "method": {"name": "r²SCAN", "program": "dft", "known_error": "In our tests on 21 metals, its reflectance near 633 nm missed the measured one by 4 percentage points in the median, but by 19 to 28 in copper, TiN and AuAl₂, and in an earlier test by 38 in VN."}, "notes": ["The spectrum is that of independent particles, without local fields or spin–orbit coupling. The free electrons' damping isn't calculated, but taken as 0.1 eV. The transitions between bands are smeared by 0.1 eV, and their lifetimes, which would smooth peaks and dips, are left out.", "A reflectance is a flat surface's at normal incidence, and the colour is that of its mirror reflection in daylight. They and ε are means over polarisations. The film is free-standing and has that mean ε, and the sunlight is AM1.5G. The sphere is far smaller than the wavelength, and a value for a range is a mean over photon energy.", "The lowest plasmon is taken as the first energy at which ε₁ rises through zero with an ε₂ under 2, or under 5 if that zero is sharp. The strongest peak of energy loss can lie far higher. Over 8 eV ε₁ often grazes zero, so the plasmon can be many eV wide, and another zero could have counted. Its energy hasn't been tested against measurement."], "values": {"unscreened_plasma_energy_of_free_electrons_eV": 3.16, "least_unscreened_plasma_energy_over_polarisations_eV": 3.0, "polarisation_of_plasmon_and_onset": "along c", "lowest_plasmon_eV": 12.84, "interband_onset_eV": null, "reflectance_percent": {"450 nm": 50, "550 nm": 59, "633 nm": 59, "650 nm": 58}, "permittivity_at_633_nm": {"ε1": 1.2, "ε2": 29}, "interband_ε2": {"0.5 eV": 16, "0.75 eV": 20, "1 eV": 25, "1.25 eV": 29, "1.5 eV": 27, "2 eV": 27, "3 eV": 16, "5 eV": 5.4}, "colour_CIELAB": {"L*": 81, "a*": -1, "b*": 8, "C*": 8}, "sunlight_absorbed_by_an_opaque_piece_percent": 45, "daylight_through_a_10_nm_film_percent": 20, "width_of_hyperbolic_range_eV": 0.0, "absorption_of_a_small_sphere_in_water_um2_per_um3": {"400 to 700 nm": 16, "700 to 1350 nm": 4.2}, "mean_interband_ε2_from_800_to_2500_nm": 24}, "structure": {"cell": {"a": 7.332, "c": 4.322}, "sites": [["Ca", "3f", 0.4133, 0, 0], ["Ni", "1a", 0, 0, 0], ["In", "3g", 0.7601, 0, 0.5], ["Ge", "2d", "1/3", "2/3", 0.5]], "relaxed_in": "r²SCAN", "starting_structure": "a calculated one from the Alexandria database"}, "ground_state": {"method": "r²SCAN", "program": "dft", "energy_above_hull_meV_per_atom": 48, "magnetic_order": "none"}, "notes_on_the_results": {"notes": ["The free electrons' plasma energy is 3.16 eV (3.0 across c and 3.4 along c). The plasmon is given for light polarised along c, where the crystal conducts best. That polarisation's ε₁ first rises through zero at 0.53 eV, but with an ε₂ of 27 that is too damped to count as a plasmon. The lowest zero that is sharp, or has little loss, is the plasmon at 12.84 eV.", "Up to 8 eV, the mean ε₂ of the transitions between bands has a local peak of 29 at 1.3 eV. For light polarised along c, the ε₂ of the transitions between bands is already over 1 at 0.3 eV, the lowest energy that is looked at, so no onset is given. A clear window, in which it stays under 1 just above the plasmon, is looked for only where the plasmon lies under 5 eV.", "At 633 nm, by axis, ε is 4.3 + 32i across c and −4.9 + 23i along c.", "The absorption of a small sphere of it in water has no strong, clear peak between 0.5 and 5 eV, but rises to 98 μm² per μm³ by 5 eV. The sphere's plasmon needs ε₁ near −3.5 and a small ε₂.", "From 2.83 eV to 4.31 eV, ε₁ is negative for one polarisation and positive for another, and that is the widest of several such stretches. But to count as hyperbolic it has to be larger in size than ε₂ in both, and no such range is 0.05 eV wide. Within that stretch it comes nearest at 3.16 eV, where ε is −7.2 + 17i across c and 2.7 + 6.6i along c."]}, "run_times": {"this_property": ["r²SCAN single point with independent-particle optics (9 atoms, 360 k-points, 135 bands, k·p interpolation between the k-points): 1.9 min on 4 vCPUs (AMD EPYC)."]}}